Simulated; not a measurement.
{"formula": "CsLiPuBr6", "space_group": "P-31c", "property": "magnetic ground state among collinear orders", "method": {"name": "r²SCAN+rVV10", "program": "dft", "known_error": "On compounds of Ce, Yb and the actinides in our tests, it told rightly whether a magnet has a net moment or is an antiferromagnet in 29 of 41, and gave moments to 30 of 43 that have no magnetic order."}, "notes": ["The moments are spins alone, and a site's is that within a sphere whose radius is about 0.4 of its atom's shortest bond.", "The values with spin–orbit coupling rest on a further run, with no atom moved and the spins started along c. All the others leave it out. A small change in an actinide's spin doesn't show that the coupling matters little.", "A partly filled 5f shell has several states in r²SCAN, and a calculation can end in one that is up to 0.1 eV per atom above the lowest, with another gap and another ranking of the magnetic orders.", "The moments on plutonium are the spins alone, without the orbital moment, which opposes the spin and is usually as large or larger. The real moments on plutonium, and their order, may be quite different, or they may vanish.", "r²SCAN puts the filled 5f levels of plutonium too high and the empty ones too low, so the real gap may be much wider than r²SCAN's, as it was by 1.5 to 2 eV in our tests of three dioxides."], "caution": "Some of these results are doubtful; see the notes after them.", "structure": {"cell": {"a": 7.031, "c": 16.252}, "sites": [["Cs", "2b", 0, 0, 0], ["Li", "2c", "1/3", "2/3", 0.25], ["Pu", "2d", "2/3", "1/3", 0.25], ["Br", "12i", -0.0033, 0.3603, 0.6534]], "relaxed_in": "r²SCAN+rVV10", "starting_structure": "a calculated one from the Alexandria database"}, "values": {"magnetic_order": "ferromagnetic", "kind_of_order_is_decided_in_this_method": false, "net_moment_μB_per_formula_unit": 4.0, "magnetisation_T": 0.13, "site_moments_μB": {"Pu": 4.01, "Br": -0.03}, "with_spin_orbit": {"sizes_of_spin_moments_μB": {"Pu": 3.81}, "net_spin_moment_μB_per_formula_unit": 3.86}, "without_it_on_the_same_k_points": {"sizes_of_spin_moments_μB": {"Pu": 4.01}, "net_spin_moment_μB_per_formula_unit": 4.0}, "list_of_orders_from_another_structure_or_filling": [{"order": "spins opposed in 2/3 of the Pu–Pu pairs at 7.03 Å and 2/3 at 9.09 Å", "energy_meV_per_magnetic_atom": -205}, {"order": "spins opposed in 2/3 of the Pu–Pu pairs at 7.03 Å and 1/3 at 9.09 Å", "energy_meV_per_magnetic_atom": -205}, {"order": "spins opposed in 2/3 of the Pu–Pu pairs at 7.03 Å and half at 9.09 Å", "energy_meV_per_magnetic_atom": -205}, {"order": "spins opposed in none of the Pu–Pu pairs at 7.03 Å and all at 9.09 Å", "energy_meV_per_magnetic_atom": 0.0}, {"order": "parallel spins", "energy_meV_per_magnetic_atom": 0}]}, "ground_state": {"method": "r²SCAN+rVV10", "program": "dft", "energy_above_hull_meV_per_atom": 56}, "notes_on_the_results": {"notes": ["By their coarse meshes of k-points, the list's energies can be several meV off.", "The magnetic order is undecided, since the lowest states are too close to rank with confidence. One of them has opposed spins and no net moment, and the values are for another.", "This is the lowest state found from six collinear starts. The list's distances and energies, per Pu, are from rougher runs with fewer k-points, on the structure to which parallel spins first relaxed. With the two compared states relaxed and with the full k-points, the best other state (spins opposed in none of the pairs at 7.03 Å and all at 9.09 Å) lies within 0.1 meV per Pu of it. The list leaves out further states, from 0.0 up.", "Parallel spins gain 218 meV per Pu by a distortion that changes the crystal's symmetry, to which an opposed order led, and the comparison allows for that. Much of that gain may come from another filling of the f orbitals, and not from the atoms' moves.", "A distortion to a lower symmetry strains the crystal by up to 1.2% and shifts atoms by up to 0.06 Å, which is averaged out in the structure that is given.", "The list is from before parallel spins gained 218 meV per Pu, so its differences hold much of that gain, and aren't couplings of the spins."]}}